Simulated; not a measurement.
{"formula": "MgPSeS2", "space_group": "C2/m", "property": "point defect", "of": {"defect": "S vacancy"}, "method": {"name": "DD-RSH-CAM supercell at one k-point, with the atoms held where r²SCAN+rVV10 left them after a search in PBEsol, and corrected for its size", "program": "VASP 6.6.1, with our DFT code for the band gap and the permittivities, and pydefect 0.10.1 for the correction", "known_error": "Seven anion vacancies' levels were 0.2 eV from measured ones on average."}, "notes": ["Charges from +2 to −2 were calculated, in a supercell of 50 atoms whose images lie 10.6 Å apart. There, at one mean-value k-point, away from Γ, VASP relaxed nine defect structures with PBEsol, and then, with r²SCAN+rVV10, the best at each charge that the defect held. A relaxation stops, often at its first step in the second functional, once it is predicted to gain under 4 meV more in the first or 8 meV in the second, and that gain is counted. One that runs out of steps may have up to 50 meV left. The size correction (after Kumagai and Oba) uses a static permittivity of 4.5 to 9.5 by axis.", "The remaining notes are on the crystal's structure and ground state.", "The gap in r²SCAN+rVV10 is typically 20 to 30% too narrow, by our tests."], "caution": "Some of these results are doubtful; see the notes after them.", "structure": {"cell": {"a": 6.222, "b": 10.607, "c": 6.987, "beta": 106.26}, "sites": [["Mg", "4g", 0, 0.1696, 0], ["P", "4i", 0.4397, 0, 0.836], ["Se", "4i", 0.2545, 0, 0.2606], ["S", "8j", 0.2409, 0.3385, 0.239]], "relaxed_in": "r²SCAN+rVV10", "starting_structure": "a calculated one from the Open Quantum Materials Database"}, "values": {"host_band_gap_eV": 4.09, "stable_charges": [2, 1, 0, -1, -2], "transition_levels": [{"charges": "+2/+1", "above_valence_band_eV": 0.24, "below_conduction_band_eV": 3.84}, {"charges": "+1/0", "above_valence_band_eV": 0.64, "below_conduction_band_eV": 3.45}, {"charges": "0/-1", "above_valence_band_eV": 3.56, "below_conduction_band_eV": 0.52}, {"charges": "-1/-2", "above_valence_band_eV": 3.7, "below_conduction_band_eV": 0.38}]}, "ground_state": {"method": "r²SCAN+rVV10", "program": "our DFT code", "energy_above_hull_meV_per_atom": 5, "magnetic_order": "none"}, "notes_on_the_results": {"notes": ["VASP then ran DD-RSH-CAM on five of the defect's structures and on the perfect cell, with the atoms held. Those are the states that were stable in r²SCAN or might become so, and the hybrid hasn't tested any other charge. The valence-band top is the perfect cell's highest level, moved by r²SCAN's step from its k-point to the true top, and the gap of 4.1 eV is DD-RSH-CAM's by our DFT code. DD-RSH-CAM's share of exact exchange falls from 100% at short range to 20% at long range, which is the inverse of the crystal's electronic permittivity, and is half way between at 0.4 Å.", "As the Fermi level rises through the gap, the defect's charge goes from +2 to +1, then 0, then −1, then −2. (+2/+1) lies 0.24 eV above the valence-band top and 3.84 eV below the conduction-band bottom. (+1/0) lies 0.64 eV above the valence-band top and 3.45 eV below the conduction-band bottom. (0/−1) lies 3.56 eV above the valence-band top and 0.52 eV below the conduction-band bottom. (−1/−2) lies 3.70 eV above the valence-band top and 0.38 eV below the conduction-band bottom.", "Counting from the valence-band top, the study from r²SCAN+rVV10's energies, in HSE06's gap of 3.4 eV, has (+1/0) at 0.38 eV; (0/−1) at 3.03 eV; (−1/−2) at 3.26 eV. That puts (+1/0) 3.07 eV, (0/−1) 0.42 eV and (−1/−2) 0.19 eV below HSE06's conduction-band bottom.", "At a charge of 0, its nearest P (at first 2.03 Å away) moves about 0.25 Å inwards. At a charge of −1, with one unpaired electron and 77% of the atoms' spin on one Se, one P and one S, its nearest P (at first 2.03 Å away) moves about 0.15 Å inwards. At a charge of +1, with one unpaired electron and 77% of the atoms' spin on one P, one Se and one S, its nearest P (at first 2.03 Å away) moves about 0.1 Å outwards. At a charge of −2, its nearest P (at first 2.03 Å away) moves about 0.2 Å inwards. At a charge of +2, its nearest P (at first 2.03 Å away) moves about 0.5 Å outwards.", "That near the valence-band top, and at so high a charge, (+2/+1) may not lie in the gap at all, given the error of the correction for the cell's size.", "The charge −1 is stable by only 0.07 eV, which is within this method's error, so it may not be stable at all. In the study in r²SCAN, the last electron at a charge of −1 and −2 is bound hardly more deeply, if at all, than one that traps itself in the perfect crystal, which gains 0.42 eV with its self-interaction avoided. So it may belong or pass to the host, and those charges may not be stable."]}, "run_times": {"this_property": ["Our DFT code, r²SCAN DFPT permittivity and Born charges with their ground state (10 atoms, 84 k-points, further k-points of its own for the field's response): 22 s on 16 vCPUs (AMD EPYC).", "Our DFT code, RPA@r²SCAN dielectric matrix at one q-point with its ground state (10 atoms, 3 k-points, 923 empty bands, 150 eV screening cutoff): 15 s on 16 vCPUs (Intel Xeon).", "Our DFT code, DD-RSH-CAM single point (10 atoms, 45 k-points): 50 s on 16 vCPUs (Intel Xeon).", "Our DFT code, DD-RSH-CAM's screened stand-in single point with band energies (10 atoms, 45 k-points, bands at 3 k-points): 1.7 min on 16 vCPUs (Intel Xeon).", "Our DFT code, r²SCAN single point, 2 runs (10 atoms): 9 s (45 k-points) and 19 s (180 k-points) on 4 vCPUs (AMD EPYC).", "Our DFT code, r²SCAN single point with band energies (10 atoms, 45 k-points, bands at 99 k-points): 7 s on 16 vCPUs (AMD EPYC).", "Our DFT code, r²SCAN single point with band energies, 2 runs (10 atoms, 45 k-points): 10 s (bands at 11 k-points) and 13 s (bands at 33 k-points) on 4 vCPUs (AMD EPYC).", "Our DFT code, HSE06 single point with band energies (10 atoms, 45 k-points, bands at 3 k-points): 38 s on 16 vCPUs (AMD EPYC).", "Our DFT code, r²SCAN single point with band energies (10 atoms, 100 k-points, bands at 4 k-points): 13 s on 4 vCPUs (Intel Xeon).", "Our DFT code, r²SCAN DFPT Γ-point phonons, permittivity and Born charges with their ground state (10 atoms, 84 k-points, further k-points of its own for the field's response): 57 s on 16 vCPUs (Intel Xeon).", "pydefect, finite-size charge corrections, 16 runs: 2 to 3 s each on 4 vCPUs (AMD EPYC), summing to 35 s.", "Its runs, timed or not, include those on the perfect crystal, and the semilocal search for the defect's structures."]}}